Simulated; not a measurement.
{"formula": "Zr2TiNi3PdAs4", "space_group": "Pm", "property": "Bader charges", "method": {"name": "r²SCAN, with Bader's analysis of the density", "program": "our DFT code", "known_error": "In our tests on over 100 crystals, our DFT code's and VASP's mean charges of an element differed by 0.01 e in the median, and by about 0.3 e at most, in perchlorates, where our DFT code's match a calculation with all the electrons."}, "notes": ["Sites are numbered by element in the order of the structure's list, and are given only where an element's atoms differ by 0.05 e or more.", "A Bader charge is not an oxidation state: in a salt it's usually smaller, and in an alloy it also counts how the atoms share the space.", "Our own script averages the atoms' charges, and gives any maximum of the density on a bond between two like atoms of a non-metal or metalloid to those atoms.", "Electrons between the atoms, as in an electride, count as an atom's unless the density has a maximum there."], "structure": {"cell": {"a": 6.412, "b": 3.812, "c": 7.276, "beta": 90.23}, "sites": [["Zr", "1a", 0, 0, 0], ["Zr", "1b", 0.4598, 0.5, 0.4907], ["Ti", "1a", 0.5117, 0, 0.862], ["Ni", "1a", 0.1184, 0, 0.6282], ["Ni", "1a", 0.6022, 0, 0.2372], ["Ni", "1b", 0.8296, 0.5, 0.7391], ["Pd", "1b", 0.3345, 0.5, 0.1163], ["As", "1a", 0.2029, 0, 0.3186], ["As", "1a", 0.751, 0, 0.5577], ["As", "1b", 0.217, 0.5, 0.7918], ["As", "1b", 0.721, 0.5, 0.0662]], "relaxed_in": "r²SCAN", "starting_structure": "a calculated one from the Open Quantum Materials Database"}, "values": {"mean_charges_e": {"Zr": 1.65, "Ti": 1.41, "Ni": -0.15, "Pd": -0.61, "As": -0.91}, "charges_of_unlike_sites_e": {"Ni1": -0.1, "Ni2": -0.15, "Ni3": -0.2, "As1": -0.7, "As2": -0.92, "As3": -1.07, "As4": -0.97}, "mean_basin_volumes_Å3": {"Zr": 13.6, "Ti": 10.8, "Ni": 13.2, "Pd": 17.2, "As": 20.7}}, "ground_state": {"method": "r²SCAN", "program": "our DFT code", "energy_above_hull_meV_per_atom": 55, "magnetic_order": "none"}, "run_times": {"this_property": ["Our DFT code, r²SCAN single point with Bader charges (11 atoms, 500 k-points): 53 s on 16 vCPUs (Intel Xeon)."]}}